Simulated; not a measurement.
{"formula": "CH6Cl6N3Sb", "space_group": "P2_1/c", "property": "Mössbauer parameters", "of": {"nucleus": "121Sb"}, "method": {"name": "r²SCAN+rVV10", "program": "dft", "known_error": "In our tests its isomer shifts missed 16 measured ones by 0.5 mm/s on average, and its quadrupole couplings missed 83 measured ones of various elements, three of them Sb's, by 10% in the median."}, "notes": ["The parameters are for atoms at rest. Velocities are for the γ ray of 37.13 keV. The coupling is eQVzz, for the ground level's tabulated quadrupole moment Q of −543 mb (Stone, IAEA, INDC(NDS)-0833, 2021). A site's number counts its element's sites in the structure's order.", "The isomer shift is against InSb, from the density at the nucleus by a straight line that is fitted to the measured shifts of 16 sites. In our tests that line put InSb itself at +0.47 mm/s, and not at zero. How well it ranks similar crystals hasn't been tested.", "Spin–orbit coupling is left out, which can move the gradients at and beside Sb. In our tests it moved some heavy elements' by next to nothing, and Bi's in Bi₂Se₃ by over half.", "Where the asymmetry is near 1, the signs and Vzz's axis say little.", "The remaining notes are on the crystal's structure and ground state.", "In a crystal of molecules, the gap in r²SCAN+rVV10 was typically 35 to 45% narrower than by G₀W₀ in our tests."], "caution": "The crystal's structure or ground state is in some doubt; see the notes after the results.", "structure": {"cell": {"a": 12.601, "b": 7.991, "c": 11.46, "beta": 105.17}, "sites": [["Sb", "2a", 0, 0, 0], ["Sb", "2d", 0.5, 0, 0.5], ["C", "4e", 0.2387, 0.0227, 0.7267], ["N", "4e", 0.1358, 0.5158, 0.1676], ["N", "4e", 0.2794, 0.1712, 0.7098], ["N", "4e", 0.3004, 0.5868, 0.3018], ["H", "4e", 0.0822, 0.0761, 0.6319], ["H", "4e", 0.1046, 0.628, 0.1815], ["H", "4e", 0.2403, 0.2561, 0.1398], ["H", "4e", 0.2684, 0.6935, 0.3248], ["H", "4e", 0.3556, 0.2051, 0.7568], ["H", "4e", 0.3824, 0.571, 0.3316], ["Cl", "4e", 0.0688, 0.7233, 0.4012], ["Cl", "4e", 0.1121, 0.1993, 0.9309], ["Cl", "4e", 0.1449, 0.5443, 0.6788], ["Cl", "4e", 0.3158, 0.5822, 0.9871], ["Cl", "4e", 0.4578, -0.0018, 0.2831], ["Cl", "4e", 0.4472, 0.2108, 0.9979]], "relaxed_in": "r²SCAN+rVV10", "starting_structure": "a calculated one from the Materials Project"}, "values": {"sites": {"Sb1": {"isomer_shift_mm_per_s": 4.7, "quadrupole_coupling_mm_per_s": -0.43, "Vzz_1e21_V_per_m2": 0.97, "asymmetry": 0.92, "Vzz_axis": "at 89° to its shortest bond (to Cl)"}, "Sb2": {"isomer_shift_mm_per_s": 4.67, "quadrupole_coupling_mm_per_s": 1.26, "Vzz_1e21_V_per_m2": -2.88, "asymmetry": 0.23, "Vzz_axis": "towards a neighbouring Cl"}}, "mean_isomer_shift_mm_per_s": 4.69}, "ground_state": {"method": "r²SCAN+rVV10", "program": "dft", "energy_above_hull_meV_per_atom": 37, "magnetic_order": "none"}, "notes_on_the_results": {"notes": ["By Löwdin's projections, Sb1's valence shell holds 1.27 s and 2.17 p electrons, of which the p orbital along the axis of Vzz holds 0.72 electrons, and the two across it 0.73 each on average; Sb2's valence shell holds 1.27 s and 2.16 p electrons, of which the p orbital along the axis of Vzz holds 0.72 electrons, and the two across it 0.72 each on average. These counts move charge from anions to cations, so they compare only between sites with like neighbours, and to about 0.03 electron. In our tests an imbalance of under 0.2 electron followed the gradient poorly. In a few test crystals an s electron was worth about −19 mm/s of shift, and a p electron +1.", "The remaining notes are on the crystal's structure and ground state.", "The crystal's relaxation moved far from the starting structure."]}, "run_times": {"this_property": ["r²SCAN+rVV10 single point with electric field gradients (68 atoms, 36 k-points): 55 s on 16 vCPUs (Intel Xeon).", "r²SCAN+rVV10 single point (68 atoms, 36 k-points): 45 s on 16 vCPUs (AMD EPYC).", "Together these used 27 vCPU-minutes."]}}